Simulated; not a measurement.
{"formula": "KTlZnF6", "space_group": "P-31c", "property": "spin–orbit splittings at the band edges", "method": {"name": "r²SCAN with spin–orbit coupling", "program": "dft", "known_error": "In our tests on 11 semiconductors with no atom heavier than tellurium, r²SCAN's split-off energies were typically 5% under the measured ones (in Carrier and Wei, arXiv:cond-mat/0403409), while its gaps are usually too narrow, and its spin splittings have had only one test against measurement (Sakano et al., arXiv:1205.3005)."}, "notes": ["The bands, and so the gap, were made self-consistent with spin–orbit coupling, with no atom moved.", "The crystal has an inversion, which with time reversal keeps every level twofold, so no band's spins are split.", "Coordinates of k are in the reciprocal axes of the conventional cell.", "The remaining notes are on the crystal's structure and ground state.", "The gap of a halide in r²SCAN is typically 25 to 35% too narrow, by our tests."], "values": {"r²SCAN_gap_without_the_coupling_eV": 3.48, "r²SCAN_gap_with_the_coupling_eV": 3.49, "valence_top_at": "near k = (0.67, −0.33, 0.33)", "conduction_bottom_at": "Γ", "valence_spin_splitting_meV": 0, "valence_spin_splitting_coefficient_α_eV_Å": 0, "conduction_spin_splitting_meV": 0, "conduction_spin_splitting_coefficient_α_eV_Å": 0}, "structure": {"cell": {"a": 5.63, "c": 11.125}, "sites": [["K", "2b", 0, 0, 0], ["Tl", "2c", "1/3", "2/3", 0.25], ["Zn", "2d", "2/3", "1/3", 0.25], ["F", "12i", 0.0187, 0.3818, 0.6483]], "relaxed_in": "r²SCAN", "starting_structure": "a calculated one from the Alexandria database"}, "ground_state": {"method": "r²SCAN", "program": "dft", "energy_above_hull_meV_per_atom": 37, "magnetic_order": "none"}, "notes_on_the_results": {"notes": ["Without the coupling, neither edge is a threefold level that lies clear of the other bands, so no split-off energy is given."]}, "run_times": {"this_property": ["r²SCAN+SOC single point with band energies (18 atoms, 32 k-points, with a search for the band edges over many further k-points): 13 s on 16 vCPUs (Intel Xeon)."]}}